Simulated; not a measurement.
{"formula": "Y2CoPt3Si4", "space_group": "P-4m2", "property": "plasma frequency and Fermi velocity", "method": {"name": "r²SCAN", "program": "The DFT code and BoltzTraP2 26.3.1", "known_error": "In our tests on 28 metals, its plasma frequencies missed the measured ones by 13% in the median and were mostly too high, most of all in the magnets Fe and FeSn, at 1.7 and 2.6 times the measured."}, "notes": ["BoltzTraP2 interpolated the bands from 1008 irreducible k-points. The sums over the Fermi surface are at 300 K, without spin–orbit coupling. The plasma frequency is Drude's, unscreened. All electrons are taken to have one mean free path λ, which isn't calculated. Correlations that make electrons heavier are left out.", "These are the figures of the magnetic order that is given, and can change much with that order.", "The remaining notes are on the crystal's structure and ground state.", "r²SCAN can give a metal moments that are too large, or that the real one lacks, and can choose the wrong order."], "structure": {"cell": {"a": 4.1, "c": 9.901}, "sites": [["Y", "2g", 0, 0.5, 0.2455], ["Co", "1a", 0, 0, 0], ["Pt", "1b", 0.5, 0.5, 0], ["Pt", "2g", 0, 0.5, 0.6288], ["Si", "1c", 0.5, 0.5, 0.5], ["Si", "1d", 0, 0, 0.5], ["Si", "2g", 0, 0.5, 0.8731]], "relaxed_in": "r²SCAN", "starting_structure": "a calculated one from the Alexandria database"}, "values": {"plasma_frequency_eV": 3.12, "rms_fermi_velocity_1e5_m_per_s": 4.16, "resistivity_times_mean_free_path_1e-16_ohm_m2": 23.2, "lowest_plasma_frequency_eV": 2.66, "highest_plasma_frequency_eV": 3.32, "resistivity_times_mean_free_path_along_best_axis_1e-16_ohm_m2": 21.1, "resistivity_times_mean_free_path_along_worst_axis_1e-16_ohm_m2": 28.9}, "ground_state": {"method": "r²SCAN", "program": "dft", "energy_above_hull_meV_per_atom": 0, "magnetic_order": "antiferromagnetic"}, "notes_on_the_results": {"notes": ["The plasma frequency is 3.32 eV in the ab plane and 2.66 along c, with a root mean square of 3.12. On their own k-mesh, these sums have 0.36 states per eV and atom at the Fermi level.", "The resistivity times λ is 21.1 × 10⁻¹⁶ Ω m² in the ab plane and 28.9 along c, with a harmonic mean of 23.2."]}, "run_times": {"this_property": ["r²SCAN single point with band energies, 11 runs (20 atoms, 294 k-points, spin-polarised): from 43 s (bands at 32 k-points) to 2.8 min (bands at 320 k-points) on 16 vCPUs (AMD EPYC), summing to 20 min.", "BoltzTraP2, band interpolation and Boltzmann transport, 5 runs (20 atoms, 18 bands): from 3 s (32 irreducible k-points) to 11 s (1,008 irreducible k-points) on 4 vCPUs (AMD EPYC), summing to 30 s.", "Together these used 5.3 vCPU-hours."]}}